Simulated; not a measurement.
{"material": "amorphous Si₄₃La₂₄Nb₁₉Al₁₄ oxide", "nominal_atomic_percent": {"Al": 4.82, "La": 8.26, "Nb": 6.54, "O": 65.58, "Si": 14.8}, "how_its_cells_were_made": "The learned potential PET-MAD-S 1.6 cooled 6 melts of about 102 atoms (starting temperature 3700 to 4100 K) at 82 to 89 K/ps, with its pressure corrected to DFT's, to 45% of their starting temperature, and then to 300 K in a few ps. VASP, in r²SCAN+rVV10 without spin, then relaxed each glass's atoms and volume at 0 K. Springs kept the hot anions from pairing. So fast a quench leaves more disorder than a real glass has, and the composition may really crystallise or unmix.", "cell": "Number 5 of 6. One cell's values scatter about the glass's.", "atoms_in_the_cell": {"Al": 5, "La": 9, "Nb": 6, "O": 66, "Si": 15}, "structure": {"method": "A learned potential's quench, last relaxed in r²SCAN+rVV10 by our DFT code.", "cubic_cell_side_angstrom": 11.221, "positions_angstrom": {"Al": [[7.51, 0.53, 6.82], [6.44, 2.79, 1.59], [3.08, 0.74, 5.55], [7.14, 4.79, 4.88], [4.64, 3.76, 6.52]], "La": [[3.89, 9.35, 3.65], [5.44, 7.67, 9.02], [7.99, 8.03, 6.2], [2.19, 1.15, 1.61], [0.02, 3.57, 9.48], [4.27, 5.43, 3.2], [3.81, 1.33, 9.06], [10.31, 4.78, 5.54], [8.42, 10.73, 2.74]], "Nb": [[0.89, 7.4, 3.76], [8.09, 7.23, 0.12], [8.96, 9.7, 9.22], [3.66, 9.81, 10.94], [10.03, 2.85, 1.56], [0.56, 1.85, 6.66]], "O": [[0.2, 7.94, 2.04], [7.68, 8.38, 9.72], [2.52, 3.38, 9.45], [0.4, 10.18, 0.57], [8.87, 6.24, 1.54], [7.96, 2.0, 7.59], [6.96, 1.16, 1.09], [8.33, 5.96, 5.38], [3.5, 4.79, 7.36], [10.67, 10.49, 9.43], [6.43, 6.2, 10.97], [8.13, 10.92, 10.42], [3.92, 0.51, 11.16], [4.4, 5.3, 9.76], [2.07, 10.45, 9.75], [9.65, 4.27, 3.02], [11.15, 7.53, 5.65], [8.84, 1.76, 3.08], [9.23, 1.89, 11.2], [3.23, 3.08, 2.86], [5.38, 3.77, 0.6], [0.83, 3.62, 6.87], [5.48, 7.5, 3.6], [5.46, 2.97, 7.88], [2.42, 1.3, 7.12], [4.05, 2.43, 5.39], [9.75, 4.94, 7.9], [0.68, 7.76, 10.62], [7.56, 4.14, 9.1], [3.74, 10.35, 5.95], [0.16, 10.02, 6.41], [6.7, 1.83, 9.86], [9.59, 8.63, 0.16], [8.06, 3.34, 5.12], [5.79, 0.3, 6.88], [1.48, 9.36, 4.22], [0.58, 5.65, 3.92], [8.99, 6.05, 10.09], [10.35, 10.51, 3.95], [6.12, 9.96, 3.09], [2.71, 7.18, 3.64], [1.25, 8.07, 7.97], [1.82, 5.84, 9.2], [5.75, 2.53, 3.19], [9.87, 8.36, 7.84], [3.7, 0.67, 3.74], [10.93, 1.59, 8.19], [3.16, 8.01, 9.87], [4.17, 6.04, 1.09], [5.73, 8.76, 6.81], [4.45, 10.17, 8.61], [7.16, 8.21, 1.5], [1.32, 0.62, 4.99], [8.09, 0.61, 5.18], [7.96, 3.71, 1.31], [10.3, 2.18, 5.35], [8.04, 8.54, 3.93], [5.49, 4.76, 5.39], [3.01, 9.78, 1.47], [0.92, 1.33, 10.73], [8.19, 10.35, 7.66], [7.38, 6.46, 7.94], [6.98, 5.17, 3.16], [10.97, 3.99, 0.5], [0.13, 1.8, 2.24], [5.28, 9.07, 10.92]], "Si": [[6.68, 8.41, 3.04], [0.69, 11.0, 10.35], [3.07, 4.79, 8.91], [8.81, 1.98, 4.68], [4.28, 2.22, 3.74], [6.95, 2.78, 8.54], [8.43, 5.46, 8.67], [4.94, 10.16, 7.07], [0.44, 10.44, 4.83], [5.1, 5.26, 0.05], [8.34, 4.94, 2.32], [7.77, 1.19, 10.92], [0.04, 8.49, 7.0], [11.17, 8.6, 0.58], [1.72, 7.47, 9.42]]}}, "density": {"method": "The volume that VASP's r²SCAN+rVV10 gave after the learned potential's quench.", "known_error": "It was 4% from the measured density (root mean square) in 45 oxide glasses and dense films.", "g_per_cm3": 4.02}, "thermal_conductivity": {"method": "Calculated by the harmonic theory of Allen and Feldman, in r²SCAN+rVV10 without spin, by our plane-wave PAW DFT code. That relaxed the cell's atoms again at its volume, to 0.003 eV/Å, and found its force constants by perturbation theory, at 500 eV and Γ. They were interpolated to 4×4×4 wavevectors, with the long-ranged forces of the Born charges. A mode's diffusivity sums its couplings to the others by the heat flux, and we gave that sum's delta function a Gaussian's standard deviation of 1.2 meV, which is four spacings of the lower half of the modes. The modes have Bose–Einstein statistics, and the structure is frozen at every temperature. Anharmonicity, the long free paths of sound waves, any electrons' heat and a film's interfaces are left out.", "known_error": "It usually reads low, and it failed its check on films. For about 55 bulk oxide glasses at room temperature, it gave a median 0.8 of the measured value, and 0.65 to 1.1 for eight in ten. About a quarter of those were measured as diffusivities, which we multiplied by our own heat capacities. For 19 oxide and nitride films the median was 0.8 too, but that range was 0.5 to 1.6, and it predicted the changes between one laboratory's films no better than assuming none. In–Zn and In–Ga–Zn oxides read 0.45 to 0.75, and no oxide of Hf or Zr could be checked. Other temperatures are nearly unchecked, and the cold values can be much lower still, as Si₃N₄'s was at 100 K.", "at_300_k_w_per_m_k": 0.667, "along_x_y_and_z_at_300_k_w_per_m_k": [0.651, 0.617, 0.733], "by_temperature_w_per_m_k": {"100 K": 0.36, "150 K": 0.479, "200 K": 0.562, "250 K": 0.622, "300 K": 0.667, "400 K": 0.728, "500 K": 0.765, "600 K": 0.789}}, "dielectric_response": {"method": "Perturbation theory in r²SCAN+rVV10 by our DFT code, on a shifted 2×2×2 mesh, with the ions' part from the harmonic modes at Γ. One soft mode can dominate that part in a cell.", "known_error": "These weren't themselves checked against measurements. In 356 oxide cells both constants were a median 2% above those of a method in VASP, whose static constant erred by about 25% against measured oxides. That one was 1.6 to 1.8 times too high for five of nine films with much La or Zr, and only 0.4 to 0.6 of the four highest measured constants, those of Nb₂O₅, SrTa₂O₆, LaLuO₃ and a bismuth borate.", "electronic_dielectric_constant": 3.2, "static_dielectric_constant": 12.8, "mean_born_charges_e": {"Al": 2.85, "La": 4.12, "Nb": 5.15, "O": -2.02, "Si": 3.39}}, "run_times": ["r²SCAN+rVV10 relaxation, perturbation theory with a field and Allen–Feldman sums in our DFT code (101 atoms): 562 s on 16 vCPUs (AMD EPYC)."]}